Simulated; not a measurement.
{"formula": "Ca2CoRhO6", "space_group": "P-1", "property": "lattice thermal conductivity", "of": {"temperature_K": 300}, "method": {"name": "harmonic phonons by finite displacements in r²SCAN+U", "program": "Our DFT code for the forces and phonopy 4.13 for the interpolation, with our own scripts for the force constants and sums", "known_error": "In our tests of r²SCAN, 11 of 136 crystals with a measured structure had an imaginary mode, and in 7 crystals whose lowest mode was at 20i to 73i cm⁻¹, VASP's lay within 9 cm⁻¹ of it."}, "notes": ["The electrons are smeared by 0.15 eV, which weakens any anomaly that comes from the Fermi surface.", "The modes are counted in a larger cell than the crystal's primitive one, and each wave holds several of the crystal's own. So Γ, the zone's boundary and a wave that doubles the cell are here the larger cell's, and no frequency counts as the crystal's value at one of those.", "r²SCAN can invent an imaginary mode in a magnetic metal: in our test it gave a stable ferromagnet (hcp Co) a large one, in two programs.", "The k-points can move a metal's low modes far: in our tests a denser mesh raised one by half in one metal, and made a large imaginary one real in another.", "Wavevectors q are in the reciprocal axes of the conventional cell.", "The remaining notes are on the crystal's structure and ground state.", "r²SCAN+U can choose the wrong magnetic order, or give one to a crystal that really has none."], "caution": "Some of these results are doubtful; see the notes after them.", "structure": {"cell": {"a": 5.363, "b": 5.408, "c": 5.385, "alpha": 119.54, "beta": 118.94, "gamma": 90.78}, "sites": [["Ca", "2i", 0.2643, 0.7653, 0.5172], ["Co", "1a", 0, 0, 0], ["Rh", "1e", 0.5, 0.5, 0], ["O", "2i", 0.1627, 0.6519, 0.9076], ["O", "2i", 0.3001, 0.1985, 0.0072], ["O", "2i", 0.3033, 0.2001, 0.5091]], "relaxed_in": "r²SCAN+U (U = 2.3 eV on Co)", "starting_structure": "a calculated one from the Alexandria database"}, "values": {"conductivity_W_per_m_K": null}, "ground_state": {"method": "r²SCAN+U", "program": "our DFT code", "energy_above_hull_meV_per_atom": 73, "magnetic_order": "antiferromagnetic", "kind_of_order_is_decided_in_this_method": false}, "notes_on_the_results": {"notes": ["No conductivity was calculated, since the Boltzmann equation needs every phonon to be real.", "The imaginary modes weren't calculated again with more k-points, although too few can make one where the bands are steep.", "There are imaginary modes at 2 of the 8 wavevectors that were calculated. The lowest calculated mode is 121i cm⁻¹ at q = (1/2, −1/2, 0). It has 61% of its kinetic energy on O and 39% on Ca. O moves furthest. So the crystal, as calculated, would distort at 0 K, unless zero-point motion prevents it. Heat can make such a structure stable, which harmonic phonons can't show.", "The remaining notes are on the crystal's structure and ground state.", "The magnetic order is undecided, since the lowest states are too close to rank with confidence.", "In its magnetic order, a distortion shifts atoms by up to 0.02 Å, which is averaged out in the structure that is given.", "The crystal comes out as a metal with its U, which suits insulators: a U favours moments, and an order of charges or orbitals that would open a gap can be missed.", "The ground state leaves out spin–orbit coupling, which is strong on Rh, and can change or remove the moments, and with them the order and any gap."]}, "run_times": {"this_property": ["Our DFT code, r²SCAN+U single point, 273 runs (spin-polarised): from 54 s (40 atoms, 96 k-points) to 3.9 min (80 atoms, 48 k-points) on 16 vCPUs, summing to 11 h.", "phonopy, phonon spectrum and thermal properties from given force constants (20 atoms): 3 s on 4 vCPUs (AMD EPYC).", "phonopy, phonon density of states from given force constants (20 atoms): 2 s on 4 vCPUs (AMD EPYC).", "Together these used 172 vCPU-hours."]}}